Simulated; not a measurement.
{"fragment": "NH2", "formula": "H2N", "face": "γ-TiAl(110)", "about": "Part of a network of reactions for the thermal atomic layer deposition of TiAl on itself. The slab was cut from the crystal at rev-vdW-DF2's lattice (a = 2.808, c = 4.064 Å), and is 8.4 Å thick, with its lowest 57% of atoms held and Al outermost. Its indices are those of the usual four-atom cell, whose a is √2 times that one. In rev-vdW-DF2 it had the lowest surface energy, by only 1 to 3%, of 8 endings of 5 low-index faces that aren't polar, each in its smallest cell, at chemical potentials midway between those of the film's equilibria with its two neighbouring solids. In rev-vdW-DF2's tests of this slab with Cl, CO and an adatom, a finer k-mesh than the energies' moved an energy of adsorption by up to 0.02 eV (1.3%), a wider cell (where the site was the same) by 0.02 eV (1.4%), and more held layers by 0.09 eV (6.0%), where the percentages are of those energies' mean size. The film is taken to be this form of the crystal, though it may grow in another, or be amorphous. The clean slab has no moment in rev-vdW-DF2, but r²SCAN+rVV10 has a magnetic state that is 5 meV an atom lower, which isn't used.", "method": "Plane-wave PAW DFT. rev-vdW-DF2 made the structures and vibrations, from starts that learned potentials proposed, and r²SCAN+rVV10, optB88-vdW and RPBE are single points on those structures. optB88-vdW is close kin to rev-vdW-DF2, so their agreement shows little, and RPBE has no dispersion, so it binds large fragments too weakly. A star marks what is adsorbed. Each fragment is alone in its cell on a clean face, where a film that grows is crowded and rough. Energies are electronic, with no zero-point energy unless they say so. The slab is Al48Ti36, with its lowest 48 atoms held, in a cell of 1.37 nm² by 22.5 Å, with a dipole correction. Its k-mesh is 2×2 shifted for structures and 3×3 for energies, which are extrapolated from a Gaussian smearing of 0.2 eV. Each energy had a search for lower electronic states. rev-vdW-DF2's also tested for a magnet, and the other methods have spin only where it found one. Free molecules and solids were relaxed in rev-vdW-DF2 too, in cells and meshes of their own, and each method has one cutoff for them and the slab. Atoms count as bonded within 1.22 times the sum of their covalent radii plus 0.1 Å, and hollows of different stacking aren't told apart. Wavenumbers are with the slab held still, so by the reduced mass the stretch of a bond to one of its atoms is too low, by up to about half where that atom is much the lighter.", "search": "The learned potential PET-MAD relaxed 32 starts, which were made by docking it at random sites. It then tried 16 changes to the lowest. Another learned potential relaxed 96 more starts. DFT relaxed 2 of the proposed structures.", "known_errors": ["Against 9 binding energies of H, O and small molecules on Ru, Rh and Ir, derived from measurements, the mean absolute error was 0.33 eV (29% of the mean size) in rev-vdW-DF2, 0.49 (43%) in r²SCAN+rVV10, 0.33 (29%) in optB88-vdW and 0.29 (25%) in RPBE. In rev-vdW-DF2, all of them were too strong. RPBE's error is mostly that of NH₃ and two alkanes, which it binds too weakly or not at all. In rev-vdW-DF2, 7 differences between them of over 0.2 eV (0.61 on average) were 25% off, and 100% had the right sign. So rev-vdW-DF2 missed our pass mark (0.2 eV and 25%, with differences under 50% off and 85% right in sign). Trends between faces are barely tested. No measured case had a halogen, a precursor or a large ligand, or was on Mo or a compound.", "A random 75 early fragments were searched again, about three times as hard and from another seed. In rev-vdW-DF2 that found a state over 0.1 eV lower (3% of a mean formation energy) in 6 of them, by at most 0.8 eV. The larger ones among them had had about 50 to 65 starts on PET-MAD, where later ones have 112."], "formation_energy_eV": {"reaction": "NH3(g) → NH2* + 0.5 H2(g)", "rev-vdW-DF2": -1.01, "r²SCAN+rVV10": -1.05, "optB88-vdW": -1.07, "RPBE": -0.6, "range": "0.47 eV, 50% of their mean size (0.06 eV without RPBE)", "signs": "agree"}, "in_rev-vdW-DF2": {"bonded": "N to 2 Al", "bonds_to_the_slab_Å": {"N1–Al(s)": [1.98, 1.98]}, "own_bonds_Å": {"N1–H2": 1.03, "N1–H3": 1.03}, "bader_charge_e": -0.9, "bader_charges_e": {"N1": -1.62, "H2": 0.36, "H3": 0.36}, "work_function_eV": {"clean": 4.29, "with_it": 3.96}, "largest_move_of_a_slab_atom_Å": 0.13, "wavenumbers_cm-1": "128 350 422 552 785 787 1484 3313 3400", "poses_and_their_eV_above_it_on_the_structures_mesh": [["N to 2 Al", 0.0], ["N to 1 Al and 2 Ti", 0.43]], "structure_Å": "N1 0.00 0.00 1.39; H2 -0.83 0.00 1.99; H3 0.83 0.00 1.99; Al(s) 0.00 -1.46 0.04; Al(s) 0.00 1.46 0.04"}, "run_times": ["a search for a fragment's poses with the learned potential PET-MAD (87 atoms): 102 s on 16 vCPUs (AMD EPYC).", "relaxations with a learned potential, and not DFT (87 atoms): 8 s on one shared H100.", "rev-vdW-DF2 relaxation of a slab, 3 runs (84 to 87 atoms): 24 to 56 s each on 16 vCPUs (AMD EPYC).", "rev-vdW-DF2 single point on a slab, with a search for lower electronic states, 3 runs (84 to 87 atoms): 16 to 269 s each on 16 vCPUs (AMD EPYC).", "r²SCAN+rVV10 single point on a slab, with a search for lower electronic states, 2 runs (84 to 87 atoms): 80 to 106 s each on 16 vCPUs (AMD EPYC).", "optB88-vdW single point on a slab, with a search for lower electronic states, 2 runs (84 to 87 atoms): 35 to 118 s each on 16 vCPUs (AMD EPYC, Intel Xeon).", "RPBE single point on a slab, with a search for lower electronic states, 2 runs (84 to 87 atoms): 23 to 55 s each on 16 vCPUs (AMD EPYC, Intel Xeon).", "rev-vdW-DF2 force constants of an adsorbate by finite differences in the DFT code (87 atoms): 214 s on 16 vCPUs (AMD EPYC)."]}